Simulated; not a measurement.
{"series": "On LaF₃(0001), MCl₃ hands one Cl to one La atom, and leaves with one of the surface's halogen atoms", "what_changes": "the central atom M", "about": "These values are gathered from the members' own records, and the series may have further members that aren't given here. A pair of members is compared in the methods that have both. The methods disagree on it if two put it in opposite orders, each by more than any stated margin, and it's otherwise too close to tell if one is within that margin. Signs are counted likewise. A percentage is null where the mean size is within the margin. Agreement between methods doesn't show that they're right.", "quantities": [{"quantity": "the barrier from the lowest earlier minimum on the surface to the saddle, in eV", "methods_and_checks": ["A model of a step in thermal atomic layer etching. Materials and reagents are varied systematically, so this pair needn't be a known or workable etch. A star marks what is bound to the surface. Each gas is the one written molecule, though some would condense or form dimers, as those of Al and Ga do strongly. Plane-wave PAW DFT on slabs in the DFT code, with no zero-point terms. A learned potential proposed the structures, r²SCAN+rVV10 converged them, and any other method is a single point on those. This sort missed our check against the temperatures at which chlorosilanes begin to exchange Cl for F on fluoride powders, which tests only an order. Over 14 cases, the path's highest point over the free reagent in r²SCAN+rVV10 put 16 of 22 like pairs (73%) in the measured order, where the mark was 75% and chance gives 50%. No other reagent or sort of surface was tested. Si(CH₃)₄, which doesn't react, lay above SiCl₄ on 5 of the 5 fluorides that have both values, where the mark was 5 of 6. No single step's measured barrier was found. RPBE has no dispersion term, so can put a state that dispersion binds, as it does a large adsorbed molecule, far too high. The methods' agreement is therefore also counted without it. A search with twice the effort and another seed led DFT to a highest saddle or a product over 0.1 eV lower in 8 of 28 repeated cases (by up to 1.19 eV), and to another sort of outcome in 3. On bare oxides alone, it found a lower one in 4 of 7. "], "members": [{"member": "Al", "note": "F* + AlCl₃ → Cl* + AlFCl₂. Al goes to a bridging F that isn't bonded to that La atom. The Al–F bond is already made at the path's start, and its forming may have a barrier. In r²SCAN+rVV10 this path's own products lie 1.1 eV above the saddle. Its own record lists a doubt.", "r²SCAN+rVV10": 0.87, "HSE06-D3(BJ)": 0.88, "rev-vdW-DF2": 0.88, "RPBE": 1.02, "ωB97M-V": 0.85}, {"member": "B", "note": "F* + BCl₃ → Cl* + BFCl₂. B goes to a bridging F of the same La atom. The B–F bond forms before the path's start. Any barrier on the way into that adduct is unknown. In r²SCAN+rVV10 this path's own products lie 0.2 eV above the saddle.", "r²SCAN+rVV10": 0.39, "HSE06-D3(BJ)": 0.43, "rev-vdW-DF2": 0.4, "RPBE": 0.34, "ωB97M-V": 0.45}, {"member": "Ga", "note": "F* + GaCl₃ → Cl* + GaFCl₂. Ga goes to a bridging F that isn't bonded to that La atom. The Ga–F bond is already made at the path's start, and its forming may have a barrier. In r²SCAN+rVV10 this path's own products lie 0.9 eV above the saddle. In r²SCAN+rVV10 another proposed path, which wasn't followed, has a saddle 0.7 eV lower. Its own record lists a doubt.", "r²SCAN+rVV10": 1.08, "HSE06-D3(BJ)": 1.12, "rev-vdW-DF2": 1.11, "RPBE": 1.23, "ωB97M-V": 1.08}], "agreement": {"margin": 0.03, "all methods but RPBE": {"on_each_member's_sign": {"agree": 3, "disagree": 0}, "on_each_pair's_order": {"agree": 3, "disagree": 0}}, "all methods": {"on_each_member's_sign": {"agree": 3, "disagree": 0}, "on_each_pair's_order": {"agree": 3, "disagree": 0}}, "HSE06-D3(BJ) against r²SCAN+rVV10": {"on_each_member's_sign": {"agree": 3, "disagree": 0}, "on_each_pair's_order": {"agree": 3, "disagree": 0}, "mean_difference": 0.03, "mean_absolute_difference_as_percent_of_the_mean_size": 3.8, "mean_absolute_difference_in_changes_between_members_as_percent_of_their_mean_size": 4.3}, "rev-vdW-DF2 against r²SCAN+rVV10": {"on_each_member's_sign": {"agree": 3, "disagree": 0}, "on_each_pair's_order": {"agree": 3, "disagree": 0}, "mean_difference": 0.0167, "mean_absolute_difference_as_percent_of_the_mean_size": 2.1, "mean_absolute_difference_in_changes_between_members_as_percent_of_their_mean_size": 2.9}, "ωB97M-V against r²SCAN+rVV10": {"on_each_member's_sign": {"agree": 3, "disagree": 0}, "on_each_pair's_order": {"agree": 3, "disagree": 0}, "mean_difference": 0.0133, "mean_absolute_difference_as_percent_of_the_mean_size": 3.4, "mean_absolute_difference_in_changes_between_members_as_percent_of_their_mean_size": 11.6}, "RPBE against r²SCAN+rVV10": {"on_each_member's_sign": {"agree": 3, "disagree": 0}, "on_each_pair's_order": {"agree": 3, "disagree": 0}, "mean_difference": 0.0833, "mean_absolute_difference_as_percent_of_the_mean_size": 15.0, "mean_absolute_difference_in_changes_between_members_as_percent_of_their_mean_size": 29.0}}}, {"quantity": "the largest rise on the whole way from the reactants to the products, any desorption included, in eV", "methods_and_checks": ["A model of a step in thermal atomic layer etching. Materials and reagents are varied systematically, so this pair needn't be a known or workable etch. A star marks what is bound to the surface. Each gas is the one written molecule, though some would condense or form dimers, as those of Al and Ga do strongly. Plane-wave PAW DFT on slabs in the DFT code, with no zero-point terms. A learned potential proposed the structures, r²SCAN+rVV10 converged them, and any other method is a single point on those. This sort missed our check against the temperatures at which chlorosilanes begin to exchange Cl for F on fluoride powders, which tests only an order. Over 14 cases, the path's highest point over the free reagent in r²SCAN+rVV10 put 16 of 22 like pairs (73%) in the measured order, where the mark was 75% and chance gives 50%. No other reagent or sort of surface was tested. Si(CH₃)₄, which doesn't react, lay above SiCl₄ on 5 of the 5 fluorides that have both values, where the mark was 5 of 6. No single step's measured barrier was found. RPBE has no dispersion term, so can put a state that dispersion binds, as it does a large adsorbed molecule, far too high. The methods' agreement is therefore also counted without it. A search with twice the effort and another seed led DFT to a highest saddle or a product over 0.1 eV lower in 8 of 28 repeated cases (by up to 1.19 eV), and to another sort of outcome in 3. On bare oxides alone, it found a lower one in 4 of 7. "], "members": [{"member": "Al", "note": "F* + AlCl₃ → Cl* + AlFCl₂. Al goes to a bridging F that isn't bonded to that La atom. The Al–F bond is already made at the path's start, and its forming may have a barrier. In r²SCAN+rVV10 this path's own products lie 1.1 eV above the saddle. Its own record lists a doubt.", "r²SCAN+rVV10": 2.49, "HSE06-D3(BJ)": 2.6, "rev-vdW-DF2": 2.18, "RPBE": 1.48, "ωB97M-V": 2.46}, {"member": "B", "note": "F* + BCl₃ → Cl* + BFCl₂. B goes to a bridging F of the same La atom. The B–F bond forms before the path's start. Any barrier on the way into that adduct is unknown. In r²SCAN+rVV10 this path's own products lie 0.2 eV above the saddle. In r²SCAN+rVV10 it is the leaving molecule's desorption (with any later settling of the surface), after the exchange, from the most strongly bound state that a separate search found, into which no path was calculated. Along the path alone it's 0.56 eV.", "r²SCAN+rVV10": 1.36, "HSE06-D3(BJ)": 1.39, "rev-vdW-DF2": 1.1, "RPBE": 0.34, "ωB97M-V": 1.38}, {"member": "Ga", "note": "F* + GaCl₃ → Cl* + GaFCl₂. Ga goes to a bridging F that isn't bonded to that La atom. The Ga–F bond is already made at the path's start, and its forming may have a barrier. In r²SCAN+rVV10 this path's own products lie 0.9 eV above the saddle. In r²SCAN+rVV10 another proposed path, which wasn't followed, has a saddle 0.7 eV lower. In r²SCAN+rVV10 it is the leaving molecule's desorption (with any later settling of the surface), after the exchange, from the most strongly bound state that a separate search found, into which no path was calculated. Along the path alone it's 1.96 eV. Its own record lists a doubt.", "r²SCAN+rVV10": 2.11, "HSE06-D3(BJ)": 2.11, "rev-vdW-DF2": 1.72, "RPBE": 1.23, "ωB97M-V": 2.09}], "agreement": {"margin": 0.03, "all methods but RPBE": {"on_each_member's_sign": {"agree": 3, "disagree": 0}, "on_each_pair's_order": {"agree": 3, "disagree": 0}}, "all methods": {"on_each_member's_sign": {"agree": 3, "disagree": 0}, "on_each_pair's_order": {"agree": 3, "disagree": 0}}, "HSE06-D3(BJ) against r²SCAN+rVV10": {"on_each_member's_sign": {"agree": 3, "disagree": 0}, "on_each_pair's_order": {"agree": 3, "disagree": 0}, "mean_difference": 0.0467, "mean_absolute_difference_as_percent_of_the_mean_size": 2.3, "mean_absolute_difference_in_changes_between_members_as_percent_of_their_mean_size": 9.7}, "rev-vdW-DF2 against r²SCAN+rVV10": {"on_each_member's_sign": {"agree": 3, "disagree": 0}, "on_each_pair's_order": {"agree": 3, "disagree": 0}, "mean_difference": -0.32, "mean_absolute_difference_as_percent_of_the_mean_size": 16.1, "mean_absolute_difference_in_changes_between_members_as_percent_of_their_mean_size": 11.5}, "ωB97M-V against r²SCAN+rVV10": {"on_each_member's_sign": {"agree": 3, "disagree": 0}, "on_each_pair's_order": {"agree": 3, "disagree": 0}, "mean_difference": -0.01, "mean_absolute_difference_as_percent_of_the_mean_size": 1.2, "mean_absolute_difference_in_changes_between_members_as_percent_of_their_mean_size": 4.4}, "RPBE against r²SCAN+rVV10": {"on_each_member's_sign": {"agree": 3, "disagree": 0}, "on_each_pair's_order": {"agree": 3, "disagree": 0}, "mean_difference": -0.97, "mean_absolute_difference_as_percent_of_the_mean_size": 48.8, "mean_absolute_difference_in_changes_between_members_as_percent_of_their_mean_size": 12.4}}}, {"quantity": "the saddle's energy from the gas, in eV", "methods_and_checks": ["A model of a step in thermal atomic layer etching. Materials and reagents are varied systematically, so this pair needn't be a known or workable etch. A star marks what is bound to the surface. Each gas is the one written molecule, though some would condense or form dimers, as those of Al and Ga do strongly. Plane-wave PAW DFT on slabs in the DFT code, with no zero-point terms. A learned potential proposed the structures, r²SCAN+rVV10 converged them, and any other method is a single point on those. This sort missed our check against the temperatures at which chlorosilanes begin to exchange Cl for F on fluoride powders, which tests only an order. Over 14 cases, the path's highest point over the free reagent in r²SCAN+rVV10 put 16 of 22 like pairs (73%) in the measured order, where the mark was 75% and chance gives 50%. No other reagent or sort of surface was tested. Si(CH₃)₄, which doesn't react, lay above SiCl₄ on 5 of the 5 fluorides that have both values, where the mark was 5 of 6. No single step's measured barrier was found. RPBE has no dispersion term, so can put a state that dispersion binds, as it does a large adsorbed molecule, far too high. The methods' agreement is therefore also counted without it. A search with twice the effort and another seed led DFT to a highest saddle or a product over 0.1 eV lower in 8 of 28 repeated cases (by up to 1.19 eV), and to another sort of outcome in 3. On bare oxides alone, it found a lower one in 4 of 7. "], "members": [{"member": "Al", "note": "F* + AlCl₃ → Cl* + AlFCl₂. Al goes to a bridging F that isn't bonded to that La atom. The Al–F bond is already made at the path's start, and its forming may have a barrier. In r²SCAN+rVV10 this path's own products lie 1.1 eV above the saddle. Its own record lists a doubt.", "r²SCAN+rVV10": -1.45, "HSE06-D3(BJ)": -1.54, "rev-vdW-DF2": -1.1, "RPBE": -0.03, "ωB97M-V": -1.46}, {"member": "B", "note": "F* + BCl₃ → Cl* + BFCl₂. B goes to a bridging F of the same La atom. The B–F bond forms before the path's start. Any barrier on the way into that adduct is unknown. In r²SCAN+rVV10 this path's own products lie 0.2 eV above the saddle.", "r²SCAN+rVV10": -0.93, "HSE06-D3(BJ)": -0.99, "rev-vdW-DF2": -0.66, "RPBE": 0.23, "ωB97M-V": -0.96}, {"member": "Ga", "note": "F* + GaCl₃ → Cl* + GaFCl₂. Ga goes to a bridging F that isn't bonded to that La atom. The Ga–F bond is already made at the path's start, and its forming may have a barrier. In r²SCAN+rVV10 this path's own products lie 0.9 eV above the saddle. In r²SCAN+rVV10 another proposed path, which wasn't followed, has a saddle 0.7 eV lower. Its own record lists a doubt.", "r²SCAN+rVV10": -0.68, "HSE06-D3(BJ)": -0.7, "rev-vdW-DF2": -0.3, "RPBE": 0.75, "ωB97M-V": -0.67}], "agreement": {"margin": 0.03, "all methods but RPBE": {"on_each_member's_sign": {"agree": 3, "disagree": 0}, "on_each_pair's_order": {"agree": 3, "disagree": 0}}, "all methods": {"on_each_member's_sign": {"agree": 0, "disagree": 2, "too_close_to_tell": 1}, "on_each_pair's_order": {"agree": 3, "disagree": 0}}, "HSE06-D3(BJ) against r²SCAN+rVV10": {"on_each_member's_sign": {"agree": 3, "disagree": 0}, "on_each_pair's_order": {"agree": 3, "disagree": 0}, "mean_difference": -0.0567, "mean_absolute_difference_as_percent_of_the_mean_size": 5.6, "mean_absolute_difference_in_changes_between_members_as_percent_of_their_mean_size": 9.1}, "rev-vdW-DF2 against r²SCAN+rVV10": {"on_each_member's_sign": {"agree": 3, "disagree": 0}, "on_each_pair's_order": {"agree": 3, "disagree": 0}, "mean_difference": 0.333, "mean_absolute_difference_as_percent_of_the_mean_size": 32.7, "mean_absolute_difference_in_changes_between_members_as_percent_of_their_mean_size": 14.3}, "ωB97M-V against r²SCAN+rVV10": {"on_each_member's_sign": {"agree": 3, "disagree": 0}, "on_each_pair's_order": {"agree": 3, "disagree": 0}, "mean_difference": -0.01, "mean_absolute_difference_as_percent_of_the_mean_size": 1.6, "mean_absolute_difference_in_changes_between_members_as_percent_of_their_mean_size": 5.2}, "RPBE against r²SCAN+rVV10": {"on_each_member's_sign": {"agree": 0, "disagree": 2, "too_close_to_tell": 1}, "on_each_pair's_order": {"agree": 3, "disagree": 0}, "mean_difference": 1.34, "mean_absolute_difference_as_percent_of_the_mean_size": 131.0, "mean_absolute_difference_in_changes_between_members_as_percent_of_their_mean_size": 35.1}}}, {"quantity": "the adsorption energy, in eV", "methods_and_checks": ["A model of a step in thermal atomic layer etching. Materials and reagents are varied systematically, so this pair needn't be a known or workable etch. A star marks what is bound to the surface. Each gas is the one written molecule, though some would condense or form dimers, as those of Al and Ga do strongly. Plane-wave PAW DFT on slabs in the DFT code, with no zero-point terms. A learned potential proposed the structures, r²SCAN+rVV10 converged them, and any other method is a single point on those. This sort missed our check against the temperatures at which chlorosilanes begin to exchange Cl for F on fluoride powders, which tests only an order. Over 14 cases, the path's highest point over the free reagent in r²SCAN+rVV10 put 16 of 22 like pairs (73%) in the measured order, where the mark was 75% and chance gives 50%. No other reagent or sort of surface was tested. Si(CH₃)₄, which doesn't react, lay above SiCl₄ on 5 of the 5 fluorides that have both values, where the mark was 5 of 6. No single step's measured barrier was found. RPBE has no dispersion term, so can put a state that dispersion binds, as it does a large adsorbed molecule, far too high. The methods' agreement is therefore also counted without it. A search with twice the effort and another seed led DFT to a highest saddle or a product over 0.1 eV lower in 8 of 28 repeated cases (by up to 1.19 eV), and to another sort of outcome in 3. On bare oxides alone, it found a lower one in 4 of 7. "], "members": [{"member": "Al", "note": "F* + AlCl₃ → Cl* + AlFCl₂. The gas is bound as an adduct, by its Al to the surface's F. Its own record lists a doubt.", "r²SCAN+rVV10": -2.32, "HSE06-D3(BJ)": -2.42, "rev-vdW-DF2": -1.98, "RPBE": -1.06, "ωB97M-V": -2.31}, {"member": "B", "note": "F* + BCl₃ → Cl* + BFCl₂. The gas is bound as an adduct, by its B to the surface's F.", "r²SCAN+rVV10": -1.32, "HSE06-D3(BJ)": -1.42, "rev-vdW-DF2": -1.07, "RPBE": -0.11, "ωB97M-V": -1.4}, {"member": "Ga", "note": "F* + GaCl₃ → Cl* + GaFCl₂. The gas is bound as an adduct, by its Ga to the surface's F. Its own record lists a doubt.", "r²SCAN+rVV10": -1.76, "HSE06-D3(BJ)": -1.82, "rev-vdW-DF2": -1.4, "RPBE": -0.47, "ωB97M-V": -1.75}], "agreement": {"margin": 0.03, "all methods but RPBE": {"on_each_member's_sign": {"agree": 3, "disagree": 0}, "on_each_pair's_order": {"agree": 3, "disagree": 0}}, "all methods": {"on_each_member's_sign": {"agree": 3, "disagree": 0}, "on_each_pair's_order": {"agree": 3, "disagree": 0}}, "HSE06-D3(BJ) against r²SCAN+rVV10": {"on_each_member's_sign": {"agree": 3, "disagree": 0}, "on_each_pair's_order": {"agree": 3, "disagree": 0}, "mean_difference": -0.0867, "mean_absolute_difference_as_percent_of_the_mean_size": 4.8, "mean_absolute_difference_in_changes_between_members_as_percent_of_their_mean_size": 4.0}, "rev-vdW-DF2 against r²SCAN+rVV10": {"on_each_member's_sign": {"agree": 3, "disagree": 0}, "on_each_pair's_order": {"agree": 3, "disagree": 0}, "mean_difference": 0.317, "mean_absolute_difference_as_percent_of_the_mean_size": 17.6, "mean_absolute_difference_in_changes_between_members_as_percent_of_their_mean_size": 11.0}, "ωB97M-V against r²SCAN+rVV10": {"on_each_member's_sign": {"agree": 3, "disagree": 0}, "on_each_pair's_order": {"agree": 3, "disagree": 0}, "mean_difference": -0.02, "mean_absolute_difference_as_percent_of_the_mean_size": 1.9, "mean_absolute_difference_in_changes_between_members_as_percent_of_their_mean_size": 9.0}, "RPBE against r²SCAN+rVV10": {"on_each_member's_sign": {"agree": 3, "disagree": 0}, "on_each_pair's_order": {"agree": 3, "disagree": 0}, "mean_difference": 1.25, "mean_absolute_difference_as_percent_of_the_mean_size": 69.6, "mean_absolute_difference_in_changes_between_members_as_percent_of_their_mean_size": 8.0}}}, {"quantity": "the reaction energy, in eV", "methods_and_checks": ["A model of a step in thermal atomic layer etching. Materials and reagents are varied systematically, so this pair needn't be a known or workable etch. A star marks what is bound to the surface. Each gas is the one written molecule, though some would condense or form dimers, as those of Al and Ga do strongly. Plane-wave PAW DFT on slabs in the DFT code, with no zero-point terms. A learned potential proposed the structures, r²SCAN+rVV10 converged them, and any other method is a single point on those. This sort missed our check against the temperatures at which chlorosilanes begin to exchange Cl for F on fluoride powders, which tests only an order. Over 14 cases, the path's highest point over the free reagent in r²SCAN+rVV10 put 16 of 22 like pairs (73%) in the measured order, where the mark was 75% and chance gives 50%. No other reagent or sort of surface was tested. Si(CH₃)₄, which doesn't react, lay above SiCl₄ on 5 of the 5 fluorides that have both values, where the mark was 5 of 6. No single step's measured barrier was found. RPBE has no dispersion term, so can put a state that dispersion binds, as it does a large adsorbed molecule, far too high. The methods' agreement is therefore also counted without it. A search with twice the effort and another seed led DFT to a highest saddle or a product over 0.1 eV lower in 8 of 28 repeated cases (by up to 1.19 eV), and to another sort of outcome in 3. On bare oxides alone, it found a lower one in 4 of 7. "], "members": [{"member": "Al", "note": "F* + AlCl₃ → Cl* + AlFCl₂. Its own record lists a doubt.", "r²SCAN+rVV10": -0.39, "HSE06-D3(BJ)": -0.45, "rev-vdW-DF2": -0.35, "RPBE": -0.15, "ωB97M-V": -0.45}, {"member": "B", "note": "F* + BCl₃ → Cl* + BFCl₂.", "r²SCAN+rVV10": -0.76, "HSE06-D3(BJ)": -0.84, "rev-vdW-DF2": -0.66, "RPBE": -0.48, "ωB97M-V": -0.83}, {"member": "Ga", "note": "F* + GaCl₃ → Cl* + GaFCl₂. Its own record lists a doubt.", "r²SCAN+rVV10": 0.2, "HSE06-D3(BJ)": 0.13, "rev-vdW-DF2": 0.24, "RPBE": 0.39, "ωB97M-V": 0.15}], "agreement": {"margin": 0.03, "all methods but RPBE": {"on_each_member's_sign": {"agree": 3, "disagree": 0}, "on_each_pair's_order": {"agree": 3, "disagree": 0}}, "all methods": {"on_each_member's_sign": {"agree": 3, "disagree": 0}, "on_each_pair's_order": {"agree": 3, "disagree": 0}}, "HSE06-D3(BJ) against r²SCAN+rVV10": {"on_each_member's_sign": {"agree": 3, "disagree": 0}, "on_each_pair's_order": {"agree": 3, "disagree": 0}, "mean_difference": -0.07, "mean_absolute_difference_as_percent_of_the_mean_size": 15.6, "mean_absolute_difference_in_changes_between_members_as_percent_of_their_mean_size": 2.1}, "rev-vdW-DF2 against r²SCAN+rVV10": {"on_each_member's_sign": {"agree": 3, "disagree": 0}, "on_each_pair's_order": {"agree": 3, "disagree": 0}, "mean_difference": 0.06, "mean_absolute_difference_as_percent_of_the_mean_size": 13.3, "mean_absolute_difference_in_changes_between_members_as_percent_of_their_mean_size": 6.2}, "ωB97M-V against r²SCAN+rVV10": {"on_each_member's_sign": {"agree": 3, "disagree": 0}, "on_each_pair's_order": {"agree": 3, "disagree": 0}, "mean_difference": -0.06, "mean_absolute_difference_as_percent_of_the_mean_size": 13.3, "mean_absolute_difference_in_changes_between_members_as_percent_of_their_mean_size": 2.1}, "RPBE against r²SCAN+rVV10": {"on_each_member's_sign": {"agree": 3, "disagree": 0}, "on_each_pair's_order": {"agree": 3, "disagree": 0}, "mean_difference": 0.237, "mean_absolute_difference_as_percent_of_the_mean_size": 52.6, "mean_absolute_difference_in_changes_between_members_as_percent_of_their_mean_size": 9.4}}}]}